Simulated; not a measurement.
{"molecule": "AlH2(NHtBu)", "what": "The cross section and rate for the ionisation of (tert-butylamido)dihydridoaluminium by electrons, with its polarisability, in the gas", "formula": "C4H12AlN", "ligands": {"NHtBu": "tert-butylamido"}, "about": "Each species is calculated as one molecule in vacuum, in its lowest form found. Molecules are chosen to fill series, and some have never been made.", "series": ["The ions of MH2(NHtBu), in the gas", "The ions of Al(NHtBu)X2, in the gas", "The ions of AlH2X, in the gas"], "method": {"structure": "The lowest form found of the neutral, a singlet, from starts that the learned potential OrbMol-v2 proposed. It was relaxed in ωB97X-D3(BJ), in PySCF.", "cross_section": "The binary-encounter-Bethe (BEB) model of Kim and Rudd (Phys. Rev. A 50, 3954), a formula with no fitted constant, on the binding and kinetic energies of Hartree–Fock orbitals from PySCF 2.15.1. Those are in def2-TZVP. The level with the largest share (99%) of the orbital that ωB97X-D3(BJ)'s ion lacks is moved to ωB97M-V's vertical ionisation energy, as is any that lies above that, and the others keep Hartree–Fock's energies, which are often too deep. The rates depend strongly on those levels, so they're rougher than the peak. It's the total over all the ions that a collision gives, but leaves out excitation followed by autoionisation. Orbitals of like energies are listed together. Atoms beyond Ne have that basis uncontracted, and SBKJC core potentials, after Huo and Kim (Chem. Phys. Lett. 319, 576). Ionisation from those cores is left out.", "on_G₀W₀'s_levels": "The same sum, on ωB97X-D3(BJ)'s orbitals in that basis, with their binding energies from PySCF's G₀W₀ (density-fitted, by analytic continuation), and with no level moved. Each estimates a band of the photoelectron spectrum, without spin–orbit coupling, though beyond about 20 eV a real band often breaks up into satellites. Levels that DFT puts deeper than 40 eV only keep DFT's energies, and are marked so. A level's make-up is Löwdin's, in the free atoms' orbitals.", "dipole_and_polarisability": "ωB97M-V without its VV10 term, in PySCF, with all electrons in x2c-TZVPPall and diffuse functions. The polarisability is the electronic part alone, from the dipole in small static fields."}, "checks_against_measurements": ["On 13 measured peak cross sections of main-group molecules (etchants, CO2 and halides of Si, Ga, Ge and Sn), BEB on Hartree–Fock's levels is off by a mean of 1.54 Å² (20.6%), and it misses the limits that were set beforehand (20% in values, 50% in their differences, and 85% of those with the right sign). Its mean signed error is -9.8%, and its largest is 3.71 Å². Its differences between related molecules are 38% off, and 10 of the 11 that are clearly not zero have the right sign. On those 13, BEB on G₀W₀'s levels is off by 22.7%, and misses the limits too. On 7 more (alcohols, oxides of nitrogen and C2H2), which are too few to judge, the two are off by 12.5% and 20.6%, or 16.1% and 19.5% with a rough value for SiMe4.", "The rates, and the cross sections away from the peak, aren't checked.", "On 240 measured photoelectron bands up to 20 eV, of 50 small closed-shell molecules with no metal (matched in order), G₀W₀ is off by a mean of 0.24 eV (1.6%) and at most 1.0 eV, which passes the limit of 3% that was set beforehand. On 58 measured first bands of closed shells, many with heavy atoms, G₀W₀ is off by a mean of 0.15 eV (1.3%) and at most 0.5 eV, which passes the limit of 3% that was set beforehand. Radicals' aren't checked.", "On 16 measured polarisabilities (of hydrides, halides, three metallocenes and OsO4), ωB97M-V is off by a mean of 0.31 Å³ (3.6%), which passes the limit of 6% that was set beforehand, as do its trends. It had no case like this one, so this counts as unchecked."], "vertical_ionisation_energy_eV": {"ωB97M-V": 8.89, "PBE0-D3(BJ)": 8.72, "r²SCAN-D4": 8.68, "B2GP-PLYP-D3(BJ)": 8.88, "CCSD(T)": 8.98}, "Hartree–Fock_orbitals_[binding_eV,kinetic_eV,electrons]": [[10.0, 39.7, 2, "moved to the ionisation energy"], [11.4, 14.1, 2], [12.2, 33.5, 2], [13.0, 33.1, 2], [13.1, 29.7, 2], [13.9, 28.3, 2], [14.2, 31.3, 2], [14.4, 23.1, 2], [14.8, 26.8, 2], [15.6, 24.9, 2], [16.4, 26.5, 2], [16.9, 27.6, 2], [17.5, 29.3, 2], [20.4, 36.9, 2], [25.3, 34.6, 4], [27.7, 41.4, 2], [31.9, 43.0, 2], [305.5, 435.9, 8], [422.4, 601.9, 2]], "BEB_cross_section_Å²": {"10 eV": 0.17, "12 eV": 0.568, "15 eV": 2.06, "20 eV": 5.84, "30 eV": 11.3, "50 eV": 15.6, "70 eV": 16.5, "100 eV": 15.9, "200 eV": 12.5, "500 eV": 7.22, "1000 eV": 4.35}, "its_peak": {"eV": 72, "Å²": 16.5}, "BEB_rate_coefficient_for_Maxwellian_electrons_m³_per_s": {"kT = 2 eV": {"value": 3.8e-16, "with_the_methods'_highest_and_lowest_ionisation_energies": [3.6e-16, 4.1e-16]}, "kT = 3 eV": {"value": 3.1e-15, "with_the_methods'_highest_and_lowest_ionisation_energies": [3e-15, 3.2e-15]}, "kT = 5 eV": {"value": 2.1e-14, "with_the_methods'_highest_and_lowest_ionisation_energies": [2.1e-14, 2.1e-14]}, "kT = 10 eV": {"value": 1.1e-13, "with_the_methods'_highest_and_lowest_ionisation_energies": [1.1e-13, 1.1e-13]}}, "on_G₀W₀'s_levels": {"G₀W₀_levels_[binding_eV,kinetic_eV,electrons,make-up]": [[9.2, 40.1, 2, "72% N 2p"], [11.1, 14.5, 2, "67% H 1s, 28% Al 3p"], [11.5, 34.8, 2, "42% C 2p, 25% H 1s"], [12.3, 32.5, 4, "54% C 2p, 29% H 1s"], [13.2, 29.0, 2, "57% C 2p, 42% H 1s"], [13.3, 32.8, 2, "45% C 2p, 35% H 1s"], [13.6, 23.2, 2, "41% H 1s, 35% C 2p"], [14.0, 27.3, 2, "59% C 2p, 34% H 1s"], [14.7, 24.3, 2, "45% C 2p, 32% H 1s"], [15.3, 27.1, 2, "66% C 2p, 25% H 1s"], [15.7, 27.8, 2, "48% C 2p, 20% H 1s"], [16.2, 29.5, 2, "42% C 2p, 27% N 2p"], [18.5, 37.8, 2, "26% H 1s, 24% C 2p"], [22.4, 35.4, 4, "48% C 2s, 32% H 1s"], [24.1, 42.6, 2, "32% C 2s, 24% N 2s"], [27.3, 43.3, 2, "35% C 2s, 33% N 2s"], [279.6, 435.5, 8, "99% C 1s", "DFT's"], [391.3, 601.4, 2, "100% N 1s", "DFT's"]], "BEB_cross_section_Å²": {"10 eV": 0.118, "12 eV": 0.601, "15 eV": 2.57, "20 eV": 6.9, "30 eV": 12.8, "50 eV": 17.4, "70 eV": 18.1, "100 eV": 17.4, "200 eV": 13.5, "500 eV": 7.78, "1000 eV": 4.68}, "its_peak": {"eV": 70, "Å²": 18.1}, "BEB_rate_coefficient_for_Maxwellian_electrons_m³_per_s": {"kT = 2 eV": 4.2e-16, "kT = 3 eV": 3.6e-15, "kT = 5 eV": 2.4e-14, "kT = 10 eV": 1.3e-13}, "agreement": "Its first level, at 9.16 eV, is 3% above ωB97M-V's vertical ionisation energy. Its peak is 10% above that on Hartree–Fock's levels, and its rate at kT = 3 eV is 16% above theirs."}, "in_ωB97M-V": {"dipole_moment_D": 1.36, "mean_polarisability_Å³": 13.2}, "atoms_in_ωB97X-D3(BJ)_Å": "Al 0.000 0.000 0.000; H 1.458 -0.261 0.565; H -0.276 0.936 -1.244; C -3.183 -2.347 0.463; C -2.756 -0.894 0.721; C -3.176 -0.018 -0.461; C -3.424 -0.381 2.006; N -1.297 -0.833 0.871; H -4.277 -2.431 0.364; H -2.867 -2.998 1.295; H -2.718 -2.726 -0.460; H -2.709 -0.364 -1.397; H -4.269 -0.049 -0.593; H -2.881 1.031 -0.301; H -4.522 -0.432 1.934; H -3.133 0.664 2.199; H -3.113 -0.987 2.873; H -0.999 -1.405 1.653", "run_times": ["ωB97X-D3(BJ) relaxations of a neutral species, with its vibrations, and its single points in four functionals and with spin–orbit coupling, and its ions at that structure, its Hartree–Fock orbitals and its dipole in small fields, in PySCF (18 atoms): 337 s on 8 vCPUs (AMD EPYC).", "ωB97X-D3(BJ) single points of a neutral and its cation, with the neutral's Hartree–Fock orbitals and G0W0 levels, in PySCF (18 atoms): 104 s on 4 vCPUs (Intel Xeon)."]}